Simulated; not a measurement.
{"formula": "LiSn2As3", "space_group": "Cc", "property": "electric field gradients and quadrupole couplings", "method": {"name": "r²SCAN+rVV10", "program": "dft", "known_error": "In our tests on 74 crystals, 83 quadrupole couplings of various elements lay typically 10% from the measured ones, and within 25% four times in five, though small ones can be far off."}, "notes": ["The gradients are for atoms at rest. Vzz is the tensor's principal value of largest size. A coupling is the size of eQVzz/h, for the isotope's tabulated quadrupole moment Q (Stone, IAEA, INDC(NDS)-0833, 2021). A site's number counts its element's sites in the structure's order.", "Spin–orbit coupling is left out, which can move the gradients at and beside Sn. In our tests it moved some heavy elements' by next to nothing, and Bi's in Bi₂Se₃ by over half."], "caution": "Some of these results are doubtful; see the notes after them.", "values": {"sites": {"Li": {"Vzz_1e21_V_per_m2": -0.068, "asymmetry": 0.93, "isotope": "7Li", "quadrupole_coupling_size_MHz": 0.066, "highest_NQR_line_MHz": 0.037}, "Sn1": {"Vzz_1e21_V_per_m2": -7.14, "asymmetry": 0.19}, "Sn2": {"Vzz_1e21_V_per_m2": -8.24, "asymmetry": 0.1}, "As1": {"Vzz_1e21_V_per_m2": -15.6, "asymmetry": 0.03, "Vzz_axis": "towards a neighbouring Li", "isotope": "75As", "quadrupole_coupling_size_MHz": 117, "highest_NQR_line_MHz": 58.7}, "As2": {"Vzz_1e21_V_per_m2": -16.8, "asymmetry": 0.05, "Vzz_axis": "towards a neighbouring Li", "isotope": "75As", "quadrupole_coupling_size_MHz": 126, "highest_NQR_line_MHz": 63.1}, "As3": {"Vzz_1e21_V_per_m2": -27.8, "asymmetry": 0.45, "Vzz_axis": "at 34° to its shortest bond (to Li)", "isotope": "75As", "quadrupole_coupling_size_MHz": 209, "highest_NQR_line_MHz": 108}}}, "structure": {"cell": {"a": 7.254, "b": 12.748, "c": 7.249, "beta": 108.88}, "sites": [["Li", "4a", 0, 0.0778, 0], ["Sn", "4a", 0.0069, 0.251, 0.5081], ["Sn", "4a", 0.03, 0.4165, 0.0096], ["As", "4a", 0.3695, 0.079, 0.1255], ["As", "4a", 0.3929, 0.2556, 0.6225], ["As", "4a", 0.4024, 0.417, 0.1415]], "relaxed_in": "r²SCAN+rVV10", "starting_structure": "a calculated one from the Alexandria database"}, "ground_state": {"method": "r²SCAN+rVV10", "program": "dft", "energy_above_hull_meV_per_atom": 4, "magnetic_order": "none"}, "notes_on_the_results": {"notes": ["By Löwdin's projections, As1's p orbital along the axis of Vzz holds 1.45 electrons, and the two across it 1.13 each on average; As2's p orbital along the axis of Vzz holds 1.47 electrons, and the two across it 1.13 each on average; As3's p orbital along the axis of Vzz holds 1.67 electrons, and the two across it 1.14 each on average. These counts move charge from anions to cations, so they compare only between sites with like neighbours, and to about 0.03 electron. In our tests such counts followed large changes of a gradient, but not always those of about 10%.", "Where the asymmetry is near 1, Vzz's sign and axis say little.", "The remaining notes are on the crystal's structure and ground state.", "At its size, the gap in r²SCAN+rVV10 is typically 20 to 40% too narrow, by our tests, and can be under half the real one."]}, "run_times": {"this_property": ["r²SCAN+rVV10 single point with electric field gradients (12 atoms, 5×5×5 k-mesh): 13 s on 16 vCPUs (Intel Xeon).", "r²SCAN+rVV10 single point (12 atoms, 5×5×5 k-mesh): 29 s on 16 vCPUs (Intel Xeon).", "Together these used 11 vCPU-minutes."]}}